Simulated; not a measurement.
{"formula": "BaCr2S3", "space_group": "Cmcm", "property": "a calculation that gave no result", "of": {"calculation": "the phonons' Boltzmann equation", "settings": {"functional": "r2SCAN", "temperature": 300, "grain": 100}}, "method": {"name": "the phonons' Boltzmann equation, for the crystal as relaxed in r²SCAN", "program": "dft"}, "notes": ["The remaining notes are on the crystal's structure and ground state.", "Without a U, r²SCAN can turn an insulating sulfide or selenide with moments into a metal, as r²SCAN did GaV₄S₈ in our tests, though most such metals had no gap in HSE06 either.", "r²SCAN can give a metal moments that are too large, or that the real one lacks, and can choose the wrong order.", "r²SCAN's large moments on Cr made several metals' volumes over 5% too large in our tests.", "r²SCAN puts the magnetic metals Cr, Fe and Co too low in energy beside many of their compounds, so this crystal's energy above the hull may be too high."], "caution": "The crystal's structure or ground state is in some doubt; see the notes after the results.", "structure": {"cell": {"a": 8.735, "b": 11.811, "c": 5.278}, "sites": [["Ba", "4c", 0, 0.1955, 0.25], ["Cr", "8e", 0.3539, 0, 0], ["S", "4c", 0, 0.6257, 0.25], ["S", "8g", 0.2127, 0.8796, 0.25]], "relaxed_in": "r²SCAN", "starting_structure": "a calculated one from the Alexandria database"}, "ground_state": {"method": "r²SCAN", "program": "dft", "energy_above_hull_meV_per_atom": 153, "magnetic_order": "antiferromagnetic"}, "notes_on_the_results": {"notes": ["The conductivity isn't settled, since in 1 of the first 2 pairs of displaced supercells the electrons settled with other magnetic moments than the crystal's at rest. The supercells have other k-points and another smearing than the ground state, which can change a metal's moments too.", "The remaining notes are on the crystal's structure and ground state.", "In its magnetic order, a distortion shifts atoms by up to 0.01 Å, which is averaged out in the structure that is given."]}, "run_times": {"this_calculation": ["Drawing of randomly displaced supercells: 2 s on 4 vCPUs (Intel Xeon).", "r²SCAN single point, 4 runs (spin-polarised): from 82 s (72 atoms, 12 k-points) to 3.3 min (120 atoms, 8 k-points) on 16 vCPUs, summing to 9.5 min.", "Together these used 2.5 vCPU-hours."]}}